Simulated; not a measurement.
{"formula": "SrRuIrSn2", "space_group": "P4/nmm", "property": "electric field gradients and quadrupole couplings", "method": {"name": "r²SCAN", "program": "dft", "known_error": "These runs use's own PAW data, which differ from the ground state's."}, "notes": ["The gradients are for atoms at rest. Vzz is the tensor's principal value of largest size. A coupling is the size of eQVzz/h, for the isotope's tabulated quadrupole moment Q (Stone, IAEA, INDC(NDS)-0833, 2021). A site's number counts its element's sites in the structure's order.", "Spin–orbit coupling is left out, which can move the gradients at and beside Ir and Sn. In our tests it moved some heavy elements' by next to nothing, and Bi's in Bi₂Se₃ by over half."], "caution": "Some of these results are doubtful; see the notes after them.", "structure": {"origin_choice": 2, "cell": {"a": 4.612, "c": 10.537}, "sites": [["Sr", "2c", 0.25, 0.25, 0.2354], ["Ru", "2a", 0.75, 0.25, 0], ["Ir", "2c", 0.25, 0.25, 0.6265], ["Sn", "2b", 0.75, 0.25, 0.5], ["Sn", "2c", 0.25, 0.25, 0.8802]], "relaxed_in": "r²SCAN", "starting_structure": "a calculated one from the Open Quantum Materials Database"}, "values": {"sites": {"Sr": {"Vzz_1e21_V_per_m2": 0.21, "asymmetry": 0.0, "isotope": "87Sr", "quadrupole_coupling_size_MHz": 1.53, "highest_NQR_line_MHz": 0.255}, "Ru": {"Vzz_1e21_V_per_m2": 6.32, "asymmetry": 0.0, "isotope": "101Ru", "quadrupole_coupling_size_MHz": 70.3, "highest_NQR_line_MHz": 21.1}, "Ir": {"Vzz_1e21_V_per_m2": -5.78, "asymmetry": 0.0, "Vzz_axis": "along c (towards a neighbouring Sn)", "isotope": "191Ir", "quadrupole_coupling_size_MHz": 114, "highest_NQR_line_MHz": 57.0}, "Sn1": {"Vzz_1e21_V_per_m2": -4.84, "asymmetry": 0.0}, "Sn2": {"Vzz_1e21_V_per_m2": 0.62, "asymmetry": 0.0}}}, "ground_state": {"method": "r²SCAN", "program": "dft", "energy_above_hull_meV_per_atom": 92, "magnetic_order": "none"}, "notes_on_the_results": {"notes": ["By Löwdin's projections in the DFT code, Ir's d orbitals hold 8.29 electrons, and dxy + dx²−y² − (dxz + dyz)/2 − dz² is −0.01, with z along the axis of Vzz. These counts move charge from anions to cations, so they compare only between sites with like neighbours, and to about 0.03 electron. A positive imbalance makes Vzz more positive, but uneven p orbitals, which aren't counted, often outweigh it.", "The gradient at Ir is less sure than the known error says.", "At Sr, Ru, Sn1 and Sn2, a coarser mesh of k-points may change the gradient by up to a quarter, or by 0.04 × 10²¹ V/m² where it is small."]}, "run_times": {"this_property": ["r²SCAN single point with electric field gradients (10 atoms, 1,800 k-points): 1.9 min on 4 vCPUs (Intel Xeon).", "r²SCAN single point with electric field gradients on a coarser k-mesh as a check (10 atoms, 784 k-points): 1.7 min on 4 vCPUs (Intel Xeon).", "r²SCAN single point (10 atoms, 384 k-points): 38 s on 4 vCPUs (Intel Xeon).", "Together these used 17 vCPU-minutes."]}}